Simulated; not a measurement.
{"formula": "P", "space_group": "Cmce", "property": "point defect", "of": {"defect": "interstitial H"}, "method": {"name": "r²SCAN+rVV10 supercell at one k-point, searched from several starting structures in PBEsol, corrected for its size, and set against HSE06's band edges, with the energies of the states that are stable or nearly so from a larger supercell of 96 atoms", "program": "VASP 6.6.1, with our DFT code for the band edges and the permittivity, and pydefect 0.10.1 for the correction", "known_error": "This sort of defect wasn't checked systematically, but donors' levels deeper than 0.1 eV were 0.4 eV from measured ones on average, and anion vacancies' 0.6 eV; formation energies were 0.5 eV off for Schottky and Frenkel pairs, nearly all in halides, and a like calculation of neutral oxygen vacancies was 0.8 eV off; those tests had no larger supercell and no host whose gap r²SCAN closes."}, "notes": ["H₂ is taken as no richer than at 1000 K and 1 bar, and all else is at 0 K.", "Only the nearest neighbours are listed, so longer bonds may be left out."], "caution": "Some of these results are doubtful; see the notes after them.", "structure": {"cell": {"a": 3.302, "b": 10.695, "c": 4.467}, "sites": [["P", "8f", 0, 0.0991, 0.0851]], "relaxed_in": "r²SCAN+rVV10", "starting_structure": "a measured one from the Crystallography Open Database"}, "values": {"host_band_gap_eV": 0.4, "stable_charges": [1, 0], "transition_levels": [{"charges": "+1/0", "above_valence_band_eV": 0.28, "below_conduction_band_eV": 0.13}], "formation_energy_with_fermi_level_at_valence_band_top_eV": {"+1": 1.45, "0": 1.72, "-1": 2.15}, "formation_energy_with_fermi_level_in_mid_gap_eV": 1.65, "growth_for_these_energies": {"favours_the_defect": "most", "chemical_potentials_from_elements_at_0_K_eV": {"H": -0.71}, "in_equilibrium_with": ["H₂ gas at 1000 K and 1 bar"]}, "unpaired_electrons": {"+1": 0, "0": 1}}, "ground_state": {"method": "r²SCAN+rVV10", "program": "our DFT code", "energy_above_hull_meV_per_atom": 0, "magnetic_order": "none"}, "notes_on_the_results": {"notes": ["Charges from +1 to −1 were calculated, in a supercell of 48 atoms whose images lie 9.9 Å apart. There, at one mean-value k-point, away from Γ, VASP relaxed twelve defect structures with PBEsol, and then, with r²SCAN+rVV10, the best at each charge that the defect held. A relaxation stops, often at its first step in the second functional, once it is predicted to gain under 4 meV more in the first or 8 meV in the second, and that gain is counted. One that runs out of steps may have up to 50 meV left. The size correction (after Kumagai and Oba) uses a static permittivity of 7.0 to 13.4 by axis, from our DFT code's perturbation theory with r²SCAN. That functional gives this crystal next to no gap, so the permittivity is a rough one, from a coarse k-mesh that avoids the points of high symmetry, and with the response to a field in HSE06.", "Aligned by the mean electrostatic potential, HSE06's valence-band top lies 0.24 eV below r²SCAN+rVV10's, and its conduction-band bottom 0.16 eV above r²SCAN+rVV10's, whose gap is 0.01 eV with the supercell's settings. Since its bands meet or nearly do, r²SCAN+rVV10's edges needn't be the same states as HSE06's, so whatever rests on them is rough. Unless it is said below, a deep level stays put while those edges move, so its depth changes by that edge's shift.", "With r²SCAN+rVV10, VASP also relaxed the states that are stable or nearly so in a larger supercell, of 96 atoms whose images lie 13.3 Å apart, and corrected them likewise. That changed their energies by −0.01 eV at +1, −0.08 eV at 0 and +0.07 eV at −1. The results include those changes, while the structures and any other state's energy are the first cell's. Counting from the valence-band top, the first cell alone gave (+1/−1) at 0.31 eV.", "No negative state was found to be stable in the gap (though the crossing (0/−1) lies only 0.02 eV inside the conduction band).", "At a charge of +1, it has 1 P at 1.42 Å. At a charge of 0, with one unpaired electron and 47% of the atoms' spin on two P, it has 1 P at 1.45 Å.", "At a charge of −1 it or the atoms near it can rearrange, but the best such structure that was found misses being stable by 0.02 eV where it comes nearest: it has 1 P at 1.47 Å.", "The remaining notes are on the crystal's structure and ground state.", "The ground state's bands, in r²SCAN+rVV10, touch or overlap only slightly, and that functional can close a real gap."]}, "run_times": {"this_property": ["Our DFT code, r²SCAN single point, 2 runs (4 atoms): 2 s (144 k-points) and 6 s (2,646 k-points) on 4 vCPUs (AMD EPYC).", "Our DFT code, r²SCAN single point with band energies, 3 runs (4 atoms): from 3 s (576 k-points, bands at 4 k-points) to 6 s (576 k-points, bands at 429 k-points) on 4 vCPUs (AMD EPYC), summing to 12 s.", "Our DFT code, r²SCAN single point with band energies (4 atoms, 576 k-points, bands at 1,475 k-points): 5 s on 16 vCPUs (AMD EPYC).", "Our DFT code, HSE06 single point with band energies, 2 runs (4 atoms, 300 k-points): 18 s (bands at 2 k-points) and 21 s (bands at 4 k-points) on 16 vCPUs (AMD EPYC).", "Our DFT code, r²SCAN DFPT permittivity and Born charges with their ground state, stopped by an error (4 atoms, 135 k-points): 3 s on 16 vCPUs (AMD EPYC).", "Our DFT code, HSE06 DFPT permittivity and Born charges with their ground state (4 atoms, 135 k-points): 2.9 min on 16 vCPUs (AMD EPYC).", "Our DFT code, r²SCAN DFPT Γ-point phonons with their ground state (4 atoms, 135 k-points): 45 s on 4 vCPUs (AMD EPYC).", "pydefect, finite-size charge corrections, 14 runs: 2 to 3 s each on 4 vCPUs (AMD EPYC), summing to 31 s.", "Its runs, timed or not, include those on the perfect crystal, and any on an element, but not those behind its hull of competing phases."]}}